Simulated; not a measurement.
{"formula": "Bi3O5", "space_group": "P-1", "property": "surface energy and band edges", "of": {"face": "(0 0 1)", "terminations": ["O, with Bi at 0.20 Å and O at 0.40 Å beneath it as cut", "O, with Bi at 0.12 Å beneath it as cut"]}, "method": {"name": "r²SCAN on a slab", "program": "dft"}, "notes": ["The slab's two sides differ, so its energy and stress are their means, and any pair of numbers is in the order of the terminations.", "The slab is bare and stoichiometric. A learned potential (PET-OMat) chose its cut.", "The values leave out spin–orbit coupling.", "The remaining notes are on the crystal's structure and ground state.", "The gap in r²SCAN is typically 20 to 30% too narrow, by our tests."], "caution": "Some of these results are doubtful; see the notes after them.", "structure": {"cell": {"a": 5.748, "b": 6.689, "c": 8.087, "alpha": 69.87, "beta": 89.49, "gamma": 67.78}, "sites": [["Bi", "1a", 0, 0, 0], ["Bi", "1b", 0, 0, 0.5], ["Bi", "2i", 0.2915, 0.4031, 0.1604], ["Bi", "2i", 0.3288, 0.3581, 0.6457], ["O", "2i", 0.0712, 0.3017, 0.9735], ["O", "2i", 0.096, 0.3402, 0.3839], ["O", "2i", 0.1451, -0.0024, 0.768], ["O", "2i", 0.3573, 0.7228, 0.1444], ["O", "2i", 0.3922, 0.6845, 0.5502]], "relaxed_in": "r²SCAN", "starting_structure": "a calculated one from the Alexandria database", "slab": {"atoms": 48, "thickness_A": 22.6, "surface_cell": {"a": 5.75, "b": 6.69, "gamma": 67.8}}}, "values": {"mean_surface_energy_J_per_m2": null, "ionisation_energy_eV": null, "electron_affinity_eV": null}, "ground_state": {"method": "r²SCAN", "program": "dft", "energy_above_hull_meV_per_atom": 64, "magnetic_order": "none"}, "notes_on_the_results": {"notes": ["As cut, the slab has an electric field inside, from a polar cut or from charge that passes between its sides, and it wasn't relaxed. Another termination of this face needn't have one. Such a field tilts a slab's levels, and makes its energy depend on its thickness. So its figures are unreliable, and none is given as a value.", "The cut breaks 11.2 Bi–O (2.05 to 2.40 Å) bonds per nm², besides 2.8 Bi–O (3.00 Å) contacts, for the two new faces together."], "on_the_method": {"known_error": "None applies, since it gives no value."}}, "run_times": {"this_property": ["The learned potential PET-OMat, first guess at the structure, which DFT may not use (16 atoms): 9 s on 4 vCPUs (AMD EPYC).", "The learned potential PET-OMat, screening and relaxations of candidate slabs, 3 runs (at most 128 atoms): from 2.2 min (1 face) to 9.1 min (18 faces) on 16 vCPUs, summing to 17 min.", "r²SCAN single point, 24 runs: from 12 s (32 atoms, 36 k-points) to 15 min (160 atoms, 35 k-points, cell with vacuum) on 16 vCPUs (AMD EPYC), summing to 53 min.", "r²SCAN single point, 4 runs: from 13 s (16 atoms, 54 k-points) to 25 s (32 atoms, 6 k-points, cell with vacuum) on 4 vCPUs (AMD EPYC), summing to 68 s.", "r²SCAN relaxation in a fixed cell, 9 runs (cell with vacuum): from 20 s (32 atoms, 6 k-points, 9 steps) to 8.8 min (80 atoms, 30 k-points, 13 steps) on 16 vCPUs (AMD EPYC), summing to 23 min.", "r²SCAN single point with band energies, 4 runs (cell with vacuum): from 54 s (48 atoms, 12 k-points, bands at 29 k-points) to 6.2 min (80 atoms, 63 k-points, bands at 20 k-points) on 16 vCPUs (AMD EPYC), summing to 14 min.", "r²SCAN single point with band energies, 2 runs (16 atoms, bands at 1 k-point): 11 s (36 k-points) and 14 s (48 k-points) on 4 vCPUs (AMD EPYC).", "HSE06 single point with band energies (16 atoms, 48 k-points, bands at 2 k-points): 28 s on 16 vCPUs (AMD EPYC).", "HSE06 single point, 2 runs (cell with vacuum): 46 s (32 atoms, 6 k-points) and 2.6 min (48 atoms, 9 k-points) on 16 vCPUs (AMD EPYC).", "Together these used 30 vCPU-hours.", "These runs were for 7 cuts of its faces together."]}}